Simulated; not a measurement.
{"step": "Ti(CH3CH(CH2)CH3)Br3* + H* → TiBr3* + CH3CH(CH3)CH3*", "abbreviations": {"CH3CH(CH2)CH3": "isobutyl, C4H9"}, "face": "Al₃Ti(110)", "about": "Part of a network of reactions for the thermal atomic layer deposition of Al3Ti on itself. The slab was cut from the crystal at rev-vdW-DF2's lattice (a = 3.833, c = 8.610 Å), and is 8.1 Å thick, with its lowest 57% of atoms held and Al outermost. In rev-vdW-DF2 it had the lowest surface energy of 23 endings of 9 low-index faces that aren't polar, each in its smallest cell, at chemical potentials midway between those of the film's equilibria with its two neighbouring solids. In rev-vdW-DF2's tests of this slab with Cl, CO and an adatom, a finer k-mesh than the energies' moved an energy of adsorption by up to 0.03 eV (1.9%), a wider cell (where the site was the same) by 0.007 eV (0.5%), and more held layers by 0.07 eV (4.5%), where the percentages are of those energies' mean size.", "method": "Plane-wave PAW DFT in our DFT code. rev-vdW-DF2 made the structures and vibrations, from starts that learned potentials proposed, and r²SCAN+rVV10, optB88-vdW and RPBE are single points on those structures. optB88-vdW is close kin to rev-vdW-DF2, so their agreement shows little, and RPBE has no dispersion, so it binds large fragments too weakly. A star marks what is adsorbed. Each fragment is alone in its cell on a clean face, where a film that grows is crowded and rough. Energies are electronic, with no zero-point energy unless they say so. The slab is Al66Ti18, with its lowest 48 atoms held, in a cell of 1.40 nm² by 27.5 Å, with a dipole correction. Its k-mesh is 2×2 shifted for structures and 3×3 shifted for energies, which are extrapolated from a Gaussian smearing of 0.2 eV. Each energy had a search for lower electronic states. rev-vdW-DF2's also tested for a magnet, and the other methods have spin only where it found one. Wavenumbers are with the slab held still, so by the reduced mass the stretch of a bond to one of its atoms is too low, by up to about half where that atom is much the lighter. Reactants and products are each at their lowest found, and apart, from runs that aren't among those timed here. Atoms count as bonded within 1.22 times the sum of their covalent radii plus 0.1 Å, and hollows of different stacking aren't told apart.", "search": "The learned potential PET-MAD began 18 scans and 40 guesses with the bonds half made, and refined the lowest, which it also tried at 24 other places. Another learned potential climbed from 32 copies of the lowest tops. DFT tried 4 of the lowest paths, and a lower one may exist. Moves between sites and conformers are taken to be faster than the step. One calculator jumped between all these structures, which is the likely cause of any warning on its trajectory's energy.", "known_errors": ["Against 15 barriers of small molecules on Ru, Rh, Ir and NiAl, derived from measurements (three are those of functionals that match molecular beams, one of them RPBE), the mean absolute error was 0.41 eV (46% of the mean size) in rev-vdW-DF2, 0.50 (55%) in r²SCAN+rVV10, 0.35 (39%) in optB88-vdW and 0.16 (18%) in RPBE. On average rev-vdW-DF2 put the 7 from the gas 0.56 eV (77%) too low, the 5 splittings on the surface 0.29 eV (31%) too low and the 3 recombinations 0.28 eV (22%) too high. In rev-vdW-DF2, 29 differences between them of over 0.2 eV (0.87 on average) were 58% off, and 86% had the right sign. So rev-vdW-DF2 missed our pass mark (0.2 eV and 25%, with differences under 50% off and 85% right in sign). RPBE met it. Trends between faces are barely tested. No measured case had a halogen, a precursor or a large ligand, or was on Mo or a silicide.", "In all 26 whole reactions that were checked against tabulated enthalpies (of metal halides, carbonyls and RuO₄), all four methods put the way from the gaseous precursor to the film too far uphill, by a mean 1.6 to 1.9 eV a molecule (47% to 57% of the mean size). Their spread doesn't show this error, and how it's shared among the steps is unknown.", "A random 162 steps were searched again on PET-MAD alone, about three times as hard and from another seed. In rev-vdW-DF2 its top was over 0.1 eV lower (about 14% of a typical barrier) in 24, and that much higher in 11. Only 10 of the lower ones were converged saddles that lead to the products, and those were at most 0.5 eV lower.", "As a test of the program alone, VASP made r²SCAN+rVV10 single points on the same structures for 1099 steps of smaller fragments without spin. Its barriers differed from our DFT code's by a mean 0.004 eV (0.6% of their mean size), and by at most 0.03."], "outcome": "The top is a saddle that was converged on DFT's forces, with a negative curvature along its mode. DFT relaxations from its two sides gave the structures before and after it. Those could stop at 0.05 eV/Å, so either may be a shelf and no true minimum.", "top_above_the_reactants_eV": {"rev-vdW-DF2": 0.82, "r²SCAN+rVV10": 0.81, "optB88-vdW": 0.81, "RPBE": 0.48, "range": "0.34 eV, 47% of their mean size (0.01 eV without RPBE)"}, "reaction_energy_eV": {"rev-vdW-DF2": -0.42, "r²SCAN+rVV10": -0.54, "optB88-vdW": -0.45, "RPBE": -1.04, "range": "0.62 eV, 101% of their mean size (0.12 eV without RPBE)", "signs": "agree"}, "rates": {"about": "By transition-state theory, at kT/h over the highest in free energy of the top and the two sides, with no tunnelling, diffusion or count of equivalent paths. Where two fragments meet, a constant is per site, and is to be multiplied by both coverages. The adsorbate's atoms vibrate harmonically on a rigid slab, with imaginary modes and those under 50 cm⁻¹ raised to that, which understates the entropy of what is loosely bound.", "°C": [200, 300, 400], "forward": {"rev-vdW-DF2_zero_point_change_to_the_top_eV": -0.02, "rev-vdW-DF2_prefactor_over_the_top_at_300_°C_per_s": "3.3e+13", "log10_rate_constant_per_s": {"rev-vdW-DF2": [5.0, 6.5, 7.6], "r²SCAN+rVV10": [5.0, 6.6, 7.7], "optB88-vdW": [5.1, 6.6, 7.7], "RPBE": [8.6, 9.5, 10.1], "range": [3.6, 3.0, 2.5], "range_without_RPBE": [0.1, 0.1, 0.1]}}, "backward": {"rev-vdW-DF2_zero_point_change_to_the_top_eV": -0.15, "rev-vdW-DF2_prefactor_over_the_top_at_300_°C_per_s": "1.4e+11", "log10_rate_constant_per_s": {"rev-vdW-DF2": [-0.5, 1.5, 3.0], "r²SCAN+rVV10": [-1.7, 0.6, 2.2], "optB88-vdW": [-0.7, 1.4, 2.9], "RPBE": [-3.5, -0.9, 0.9], "range": [3.0, 2.4, 2.1], "range_without_RPBE": [1.2, 0.9, 0.8]}}}, "in_rev-vdW-DF2": {"apart": {"Ti(CH3CH(CH2)CH3)Br3*": "Ti to 4 Al and 1 Ti; Br to 1 Al (×3); C to 1 Al", "H*": "H to 2 Al and 1 Ti", "TiBr3*": "Ti to 4 Al and 1 Ti; Br to 1 Al (×3)", "CH3CH(CH3)CH3*": "no bond to the slab"}, "along_the_path": {"before": {"eV_against_the_top_on_the_structures_mesh": -0.14, "parting_Ti1–C5_Å": 2.16, "forming_C5–H18_Å": 2.12, "bonded": "Ti to 3 Al and 1 Ti; Br to 1 Al (×3); H to 1 Al"}, "top": {"eV_against_the_top_on_the_structures_mesh": 0.0, "parting_Ti1–C5_Å": 2.29, "forming_C5–H18_Å": 1.6, "bonded": "Ti to 3 Al and 1 Ti; Br to 1 Al (×3); H to 1 Al"}, "after": {"eV_against_the_top_on_the_structures_mesh": -1.24, "parting_Ti1–C5_Å": 4.75, "forming_C5–H18_Å": 1.1, "bonded": "Ti to 4 Al and 1 Ti; Br to 1 Al (×3)"}}, "at_the_top": {"bonds_to_the_slab_Å": {"Ti1–Al(s)": [2.72, 3.02, 3.13], "Ti1–Ti(s)": [3.03], "Br2–Al(s)": [2.5], "Br3–Al(s)": [2.51], "Br4–Al(s)": [2.5], "H18–Al(s)": [1.88]}, "own_bonds_Å": {"Ti1–Br2": 2.64, "Ti1–Br3": 2.66, "Ti1–Br4": 2.74, "Ti1–C5": 2.29, "C5–C8": 1.53, "C8–C10": 1.53, "C8–C14": 1.53, "Ti1–H18": 1.79}, "bader_charge_e": -1.54, "bader_charges_e": {"Ti1": 1.32, "Br2": -0.7, "Br3": -0.71, "Br4": -0.73, "C5": -0.26, "C8": 0.08, "C10": 0.03, "C14": 0.02}, "work_function_eV": {"clean": 4.3, "with_it": 4.42}, "d_band_centre_of_the_bonded_atoms_when_clean_eV": 1.23, "largest_move_of_a_slab_atom_Å": 0.14, "wavenumbers_cm-1": "714i 10 30 42 45 63 81 85 96 105 120 122 128 146 149 200 211 235 237 256 299 368 394 495 644 740 821 897 933 938 998 1025 1121 1154 1177 1299 1303 1344 1361 1379 1427 1435 1447 1450 1575 2849 2901 2915 2928 2972 2993 2997 3001 3003", "structure_Å": "Ti1 0.00 0.00 1.73; Br2 1.87 -1.67 2.55; Br3 -1.63 1.99 2.43; Br4 1.87 1.83 2.55; C5 -1.17 -0.98 3.44; H6 -0.45 -0.41 4.06; H7 -2.15 -0.49 3.51; C8 -1.25 -2.44 3.90; H9 -0.50 -3.04 3.35; C10 -0.92 -2.56 5.39; H11 -0.97 -3.60 5.73; H12 -1.62 -1.97 6.00; H13 0.10 -2.19 5.60; C14 -2.63 -3.03 3.61; H15 -2.68 -4.09 3.89; H16 -3.41 -2.49 4.17; H17 -2.88 -2.97 2.53; H18 -1.08 -1.42 1.90; Ti(s) 0.33 0.27 -1.27; Al(s) -1.05 -1.89 0.09; Al(s) -1.02 2.41 0.03; Al(s) 1.70 -1.86 0.06; Al(s) 1.72 2.38 0.13"}}, "doubts": ["Some of these results are doubtful; see the notes after them."], "notes_on_the_results": {"doubts": ["TiBr3* has a moment in r²SCAN+rVV10 that differs from rev-vdW-DF2's by over 2 μB, so that energy may include the slab's own magnetism.", "TiBr3* had the program's warning on its electronic state: unconfirmed state."]}, "run_times": ["a search for a fragment's poses with the learned potential PET-MAD (101 atoms): 785 s on 16 vCPUs (AMD EPYC).", "a search for a step's saddles with the learned potential PET-MAD (102 atoms): 2,239 s on 16 vCPUs (AMD EPYC).", "rev-vdW-DF2 search for a saddle and its ends in our DFT code, with the learned potential PET-MAD choosing the steps, 2 runs (102 atoms): 533 to 971 s each on 16 vCPUs (AMD EPYC).", "rev-vdW-DF2 relaxation of a slab in our DFT code (84 atoms): 22 s on 16 vCPUs (AMD EPYC).", "rev-vdW-DF2 single point on a slab in our DFT code, with a search for lower electronic states, 3 runs (84 to 102 atoms): 15 to 276 s each on 16 vCPUs (AMD EPYC).", "r²SCAN+rVV10 single point on a slab in our DFT code, with a search for lower electronic states, 2 runs (84 to 102 atoms): 85 to 346 s each on 16 vCPUs (AMD EPYC, Intel Xeon).", "optB88-vdW single point on a slab in our DFT code, with a search for lower electronic states, 2 runs (84 to 102 atoms): 29 to 44 s each on 16 vCPUs (AMD EPYC).", "RPBE single point on a slab in our DFT code, with a search for lower electronic states, 2 runs (84 to 102 atoms): 21 to 147 s each on 16 vCPUs (AMD EPYC, Intel Xeon).", "searches for saddles and their ends with a learned potential, and not DFT (102 atoms): 12 s on one shared H100.", "rev-vdW-DF2 force constants of an adsorbate by finite differences in our DFT code, 3 runs (102 atoms): 482 to 851 s each on 16 vCPUs (AMD EPYC)."]}